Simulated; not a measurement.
{"formula": "Ca4YAu5", "space_group": "P4/mmm", "property": "electric field gradients and quadrupole couplings", "method": {"name": "r²SCAN", "program": "dft", "known_error": "In our tests on 74 crystals, 83 quadrupole couplings of various elements lay typically 10% from the measured ones, and within 25% four times in five, though small ones can be far off."}, "notes": ["Spin–orbit coupling is left out, which can move the gradients at and beside Au. In our tests it moved some heavy elements' by next to nothing, and Bi's in Bi₂Se₃ by over half."], "caution": "Some of these results are doubtful; see the notes after them.", "values": {"sites": null}, "structure": {"cell": {"a": 3.604, "c": 18.037}, "sites": [["Ca", "2g", 0, 0, 0.1998], ["Ca", "2g", 0, 0, 0.4001], ["Y", "1a", 0, 0, 0], ["Au", "1d", 0.5, 0.5, 0.5], ["Au", "2h", 0.5, 0.5, 0.0921], ["Au", "2h", 0.5, 0.5, 0.3007]], "relaxed_in": "r²SCAN", "starting_structure": "a calculated one from the Alexandria database"}, "ground_state": {"method": "r²SCAN", "program": "dft", "energy_above_hull_meV_per_atom": 35, "magnetic_order": "none"}, "notes_on_the_results": {"notes": ["The gradients are for atoms at rest. Vzz is the tensor's principal value of largest size, in 10²¹ V/m², and η its asymmetry. C_Q is the size of eQVzz/h, for ¹⁹⁷Au, which has spin 3/2 and Q = +547 mb (Stone, IAEA, INDC(NDS)-0833, 2021). A site's number counts its element's sites in the structure's order. None is given as a value, since a gradient at Au didn't settle.", "The gradient at Au1 didn't settle, since its Vzz of about +1.15 changes by 0.37 on a coarser mesh of k-points.", "At Au2, Vzz = −3.35 along c (towards a neighbouring Au) and η = 0, so ¹⁹⁷Au has C_Q = 44.3 MHz and its NQR line at 22.2 MHz. A coarser mesh of k-points changes it by 8%.", "At Au3, Vzz = +1.93 along c and η = 0, so ¹⁹⁷Au has C_Q = 25.5 MHz and its NQR line at 12.8 MHz. A coarser mesh of k-points changes it by 21%.", "By Löwdin's projections, Au2's d orbitals hold 9.64 electrons, and dxy + dx²−y² − (dxz + dyz)/2 − dz² is −0.01, with z along the axis of Vzz; Au3's d orbitals hold 9.71 electrons, and dxy + dx²−y² − (dxz + dyz)/2 − dz² is 0.00, with z along the axis of Vzz. These counts move charge from anions to cations, so they compare only between sites with like neighbours, and to about 0.03 electron. A positive imbalance makes Vzz more positive, but uneven p orbitals, which aren't counted, often outweigh it.", "Vzz at other sites: Ca1 −0.41, Ca2 −0.11, Y +1.25. Vzz at Ca and Y is unsure, since it changes much with the k-points.", "At another element's site that isn't called unsure, a coarser mesh of k-points may change the gradient by up to a quarter, or by 0.04 × 10²¹ V/m² where it is small."]}, "run_times": {"this_property": ["r²SCAN single point with electric field gradients (10 atoms, 1,734 k-points, 800 eV cutoff): 45 s on 16 vCPUs (AMD EPYC).", "r²SCAN single point with electric field gradients (10 atoms, 784 k-points, 800 eV cutoff): 81 s on 4 vCPUs (AMD EPYC).", "r²SCAN single point (10 atoms, 392 k-points): 31 s on 4 vCPUs (AMD EPYC).", "Together these used 19 vCPU-minutes."]}}